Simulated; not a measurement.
{"formula": "Ca2AlTiSi2O9F", "space_group": "P-1", "property": "orbital make-up of the electronic states", "method": {"name": "r²SCAN, with Löwdin's projections of the states", "program": "our DFT code", "known_error": "In our tests on 61 crystals, our DFT code and VASP agreed within 0.05 eV on a centre and 1 point on a share nine times in ten, but another choice of orbitals often changes a share by 10 to 60% of itself, and typically moves a centre by 0.1 eV, or by 0.3 for an early metal's d and 0.7 for a metal's p."}, "notes": ["Our DFT code projects the states on free atoms' orbitals, made orthogonal by Löwdin's method, and our own script averages over energy, so counts and shares are approximate.", "A shell's centre is the mean energy of the middle 80% of its filled states, over all its element's atoms, and its marks are the means around their 10% and 90% points. Its count includes its share of the bonds, so a formally empty shell has one too.", "What a shell has below the lowest energy that is counted, as in the 2s bands of N, O and F, is left out, so its count can be short.", "Energies are from the valence-band top, and states are counted down to −12 eV. A shell may have gaps between its marks, so its centre is a mean and needn't be a level. Weight in a distant band can pull a mark far out, and the centre too.", "The shares of the highest filled and the lowest empty state are means over any states that are degenerate with them. Those within 0.3 eV can differ, since a flatter band nearby can outweigh that state.", "The rest of the states lies in shells that aren't named, such as most elements' outer s, or in no orbital, as between the atoms. Most metals' empty p shells aren't projected on, so their neighbours' counts and shares take in part of that weight.", "The empty d shell of Ca is projected on for the shares, and not for the counts.", "The d shell of Ca is wide enough to take in part of the neighbours' states, so its weight in the filled states can be too high.", "The remaining notes are on the crystal's structure and ground state.", "In a wide-gap oxide of Ti, V, Nb, Ta, Mo or W, the gap in r²SCAN is typically 0 to 15% below the measured edge of absorption, by our tests."], "values": {"filled_shells": {"Al 3p": {"electrons_per_atom": 0.6, "centre_eV": -4.77, "lower_mark_eV": -6.7, "upper_mark_eV": -2.0}, "Ti 3d": {"electrons_per_atom": 1.9, "centre_eV": -2.99, "lower_mark_eV": -4.8, "upper_mark_eV": -1.0}, "Si 3p": {"electrons_per_atom": 0.9, "centre_eV": -3.91, "lower_mark_eV": -4.9, "upper_mark_eV": -2.0}, "O 2p": {"electrons_per_atom": 5.2, "centre_eV": -2.22, "lower_mark_eV": -4.9, "upper_mark_eV": -0.4}, "F 2p": {"electrons_per_atom": 5.7, "centre_eV": -5.18, "lower_mark_eV": -7.2, "upper_mark_eV": -3.0}}, "shares_within_0.3_eV_of_the_valence_band_top_percent": {"O 2p": 95, "Ca 3d": 2, "Ti 3d": 1, "the rest": 2}, "shares_within_0.3_eV_of_the_conduction_band_bottom_percent": {"Ti 3d": 88, "O 2p": 8, "Si 3p": 1, "Ca 3d": 1, "the rest": 2}, "shares_of_the_highest_filled_state_percent": {"O 2p": 95, "Ti 3d": 2, "Ca 3d": 1, "the rest": 1}, "shares_of_the_lowest_empty_state_percent": {"Ti 3d": 90, "O 2p": 6, "Si 3p": 1, "Ca 3d": 1, "the rest": 3}}, "structure": {"cell": {"a": 5.388, "b": 6.99, "c": 10.32, "alpha": 106.65, "beta": 94.03, "gamma": 104.35}, "sites": [["Ca", "2i", 0.0024, 0.0847, 0.3319], ["Ca", "2i", 0.4986, 0.5844, 0.8357], ["Al", "1a", 0, 0, 0], ["Al", "1c", 0, 0.5, 0], ["Ti", "1f", 0.5, 0, 0.5], ["Ti", "1h", 0.5, 0.5, 0.5], ["Si", "2i", 0.023, 0.5902, 0.3353], ["Si", "2i", 0.4725, 0.9066, 0.1526], ["O", "2i", 0.0589, 0.4063, 0.8188], ["O", "2i", 0.1277, 0.8264, 0.442], ["O", "2i", 0.2344, 0.4589, 0.3391], ["O", "2i", 0.2449, 0.5392, 0.628], ["O", "2i", 0.2509, 0.9773, 0.8835], ["O", "2i", 0.26, 0.0385, 0.1486], ["O", "2i", 0.3544, 0.6644, 0.0524], ["O", "2i", 0.3911, 0.2155, 0.4662], ["O", "2i", 0.4447, 0.0977, 0.6926], ["F", "2i", 0.0988, 0.2844, 0.0356]], "relaxed_in": "r²SCAN", "starting_structure": "a calculated one from the Materials Project"}, "ground_state": {"method": "r²SCAN", "program": "our DFT code", "energy_above_hull_meV_per_atom": 3, "magnetic_order": "none"}, "run_times": {"this_property": ["Our DFT code, r²SCAN single point with density of states, 2 runs (32 atoms, 60 k-points, 594-point k-mesh for the density of states): 81 s to 1.8 min each on 16 vCPUs (AMD EPYC).", "Of these, the runs added for the analysis of the shells (methods run: r²SCAN) used 29 vCPU-minutes.", "Of these, the runs added for the analysis of the band edges (methods run: r²SCAN) used 22 vCPU-minutes.", "A calculation may also rest on runs that weren't added for it."]}}